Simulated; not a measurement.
{"material": "amorphous Ge₁₀Si₅S₈₅", "nominal_atomic_percent": {"Ge": 10.0, "S": 85.0, "Si": 5.0}, "how_its_cells_were_made": "A learned potential (a NEP) cooled 6 melts of about 100 atoms (starting temperature 1200 K) at 0.7 K/ps, under 0.3 GPa, and another, PET-MAD, annealed them. VASP, in r²SCAN+rVV10 without spin, then relaxed each glass's atoms and volume at 0 K. The melts were cooled under a load, which was chosen to bring six trial glasses near their measured densities. So fast a quench leaves more disorder than a real glass has, and the composition may really crystallise or unmix.", "cell": "Number 4 of 6. One cell's values scatter about the glass's.", "atoms_in_the_cell": {"Ge": 10, "S": 85, "Si": 5}, "structure": {"method": "A learned potential's quench, last relaxed in r²SCAN+rVV10 by our DFT code.", "cubic_cell_side_angstrom": 14.109, "positions_angstrom": {"Ge": [[10.34, 4.56, 7.55], [0.07, 12.19, 7.15], [6.15, 9.83, 8.74], [13.95, 8.95, 2.4], [8.44, 0.68, 10.31], [9.64, 7.06, 6.25], [10.81, 11.64, 12.56], [11.34, 8.27, 13.92], [0.86, 3.05, 3.06], [0.91, 11.68, 9.84]], "S": [[8.06, 2.89, 10.14], [10.61, 0.31, 10.82], [9.99, 12.43, 5.29], [13.71, 3.01, 4.89], [8.01, 10.52, 9.73], [3.11, 3.48, 0.36], [4.61, 6.0, 12.87], [2.84, 5.63, 6.05], [12.82, 12.22, 13.33], [2.71, 1.87, 13.24], [7.69, 1.16, 5.16], [7.06, 13.49, 11.5], [10.2, 9.53, 12.45], [6.05, 11.97, 0.82], [7.71, 2.15, 0.57], [5.9, 6.33, 4.79], [4.34, 7.91, 13.55], [0.66, 7.16, 10.05], [4.84, 5.84, 6.48], [4.87, 2.57, 10.9], [2.36, 8.03, 10.57], [8.84, 1.33, 2.07], [4.07, 12.47, 0.94], [3.56, 11.32, 12.01], [6.66, 8.76, 1.6], [3.68, 7.59, 8.92], [0.81, 0.93, 2.32], [5.0, 0.21, 6.66], [0.4, 13.47, 5.33], [12.04, 2.17, 3.95], [1.72, 10.54, 4.6], [2.76, 5.13, 13.27], [6.26, 9.17, 6.6], [4.46, 1.19, 12.42], [13.01, 7.21, 12.91], [0.91, 10.93, 2.72], [5.45, 8.02, 9.85], [12.61, 5.42, 2.42], [3.01, 11.05, 13.97], [12.42, 10.85, 6.83], [7.98, 13.81, 8.37], [0.57, 3.74, 8.58], [1.93, 0.53, 5.97], [8.81, 8.14, 4.5], [10.87, 4.46, 1.89], [0.0, 7.9, 4.4], [13.87, 13.41, 9.0], [1.98, 8.52, 4.57], [0.02, 4.02, 11.71], [12.05, 13.03, 2.59], [9.61, 6.83, 14.09], [4.77, 7.94, 1.46], [10.16, 2.35, 7.33], [9.64, 12.81, 14.05], [13.51, 8.69, 9.26], [7.32, 4.14, 0.98], [8.38, 5.56, 7.38], [10.6, 12.4, 10.46], [11.99, 1.37, 0.47], [11.37, 4.83, 9.51], [11.42, 5.76, 5.96], [5.07, 11.78, 8.95], [1.18, 7.79, 1.05], [12.17, 1.95, 7.65], [2.58, 3.63, 5.73], [0.45, 8.5, 13.38], [5.85, 1.87, 5.71], [9.76, 8.89, 7.53], [13.03, 2.32, 11.24], [8.12, 11.59, 5.71], [5.81, 4.12, 2.35], [11.02, 12.38, 7.04], [6.64, 3.4, 11.53], [2.97, 3.36, 3.72], [3.66, 13.53, 5.38], [11.86, 9.38, 1.7], [0.05, 4.45, 1.48], [13.56, 10.13, 10.68], [6.45, 10.65, 2.37], [2.3, 12.75, 11.22], [7.62, 0.23, 3.32], [10.52, 4.99, 14.05], [1.6, 3.85, 10.41], [1.76, 10.93, 7.9], [6.79, 4.6, 4.14]], "Si": [[8.32, 9.51, 6.08], [12.73, 3.2, 9.31], [7.0, 12.4, 9.64], [11.59, 13.39, 0.54], [12.81, 0.89, 2.39]]}}, "density": {"method": "The volume that VASP's r²SCAN+rVV10 gave after the learned potential's quench.", "known_error": "It was about 4% under the measured density in 32 chalcogenide glasses and films.", "g_per_cm3": 2.12}, "thermal_conductivity": {"method": "Calculated by the harmonic theory of Allen and Feldman, in r²SCAN+rVV10 without spin, by our plane-wave PAW DFT code. That relaxed the cell's atoms again at its volume, to 0.003 eV/Å, and found its force constants by perturbation theory, at 300 eV and Γ. They were interpolated to 4×4×4 wavevectors, with the long-ranged forces of the Born charges. A mode's diffusivity sums its couplings to the others by the heat flux, and we gave that sum's delta function a Gaussian's standard deviation of 0.67 meV, which is four spacings of the lower half of the modes. The modes have Bose–Einstein statistics, and the structure is frozen at every temperature. Anharmonicity, the long free paths of sound waves, any electrons' heat and a film's interfaces are left out.", "known_error": "It usually reads low, and it failed its check on changes. For about 35 chalcogenide glasses and films at room temperature, it gave a median of about 0.75 of the measured value, and 0.6 to 1.15 for eight in ten. Most bulk selenides read about 0.7, as did Ge₂Sb₂Te₅, the best-measured film, while one laboratory's films and two Te-rich glasses mostly read high. It followed the changes among bulk Ge–Ga–Se glasses, but among like tellurides it did worse than assuming none. Other temperatures are unchecked, and many such glasses soften or crystallise below 600 K.", "at_300_k_w_per_m_k": 0.142, "along_x_y_and_z_at_300_k_w_per_m_k": [0.143, 0.168, 0.114], "by_temperature_w_per_m_k": {"100 K": 0.122, "150 K": 0.132, "200 K": 0.137, "250 K": 0.14, "300 K": 0.142, "400 K": 0.143, "500 K": 0.144, "600 K": 0.145}}, "dielectric_response": {"method": "Perturbation theory in r²SCAN+rVV10 by our DFT code, on one shifted k-point, with the ions' part from the harmonic modes at Γ. One soft mode can dominate that part in a cell.", "known_error": "These weren't checked against measurements, and defect levels in a quenched cell's gap can inflate them. In 99 chalcogenide cells the electronic constant was a median 6% above that of a method in VASP, and the static one 9%.", "electronic_dielectric_constant": 4.21, "static_dielectric_constant": 4.84, "mean_born_charges_e": {"Ge": 2.34, "S": -0.41, "Si": 2.27}}, "run_times": ["r²SCAN+rVV10 relaxation, perturbation theory with a field and Allen–Feldman sums in our DFT code (100 atoms): 534 s on 16 vCPUs (AMD EPYC)."]}